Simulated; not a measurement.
{"material": "amorphous Ga₀.₇Ta₀.₃O₁.₈ on GaN", "family": "amorphous insulators on GaN and silicon carbide", "design": {"channel": "GaN", "host": "Ga", "guest": "Ta", "share": 0.3, "nitrogen": 0}, "what": "one cell of amorphous Ga₀.₇Ta₀.₃O₁.₈", "formula": "Ga28Ta12O72", "method": "Quenched from the melt with the learned potential PET-MAD, which also gave the vibrations, and relaxed with its cell in r²SCAN (our DFT code). The gap with vibrations is from one snapshot, so its difference from the gap at rest is noisy. A gap is at Γ. It passes over one filled level for every 20 anions, and up to as many empty ones that are spread over fewer than ten atoms. The optical permittivity is from r²SCAN in VASP.", "check_against_measurements": {"summary": "Barriers for holes were compared with 18 photoemission values from three groups, mostly of simple oxides on GaN. A change of insulator within one group's values was 0.63 eV off, against 1.03 eV for predicting no change, but among the metal oxides alone it was hardly better than predicting no change. Barriers for electrons failed the same check (1.6 eV off, no better than no change), and oxynitrides, the interface's own dipole and the other properties are unchecked.", "properties": {"barrier for holes": {"bar": "missed, with an error in a change of 0.63 eV, where 0.5 was allowed and predicting no change gives 1.03", "least_change_taken_as_resolved": "0.65 eV"}}, "failed": {"barrier for electrons": "an error in a change of 1.63 eV, against a bar of 0.50 and 1.60 for predicting no change"}}, "caveats": ["The hybrid's gaps of these glasses can miss those of real films by about 2 eV either way. Silica's is 9.9 eV against a measured 8.9 (Afanas'ev and Stesmans, 2000), and MgO's barriers on GaN are 2.3 eV for holes and 0.1 for electrons, against a measured 1.2 and 2.8 (Supardan and colleagues, 2019)."], "caution": "Some of these results are doubtful; see the notes after them.", "quench_ps": 14.4, "partly_crystallised": false, "density_g_cm3": 5.604, "optical_permittivity_zz": 3.309, "gap_ev": {"r2scan": 3.555, "hse06": 4.671, "dielectric_dependent_pbe0": 5.936, "dielectric_dependent_pbe0_with_vibrations": 5.841}, "cations": {"Ga": {"anions_around": 4.464, "median_bond_angstrom": 1.884}, "Ta": {"anions_around": 5.583, "median_bond_angstrom": 1.962}}, "largest_force_left_ev_angstrom": 0.046, "structure_from_learned_potential": {"lattice_angstrom": [[11.749, 0.0, 0.0], [0.0, 11.749, 0.0], [0.0, 0.0, 11.749]], "sites_fractional": [["Ga", 0.4849, 0.7646, 0.4424], ["O", 0.5964, 0.5069, 0.8708], ["Ta", 0.0806, 0.857, 0.4987], ["O", 0.1305, 0.3915, 0.5483], ["Ta", 0.9785, 0.4378, 0.5067], ["Ga", 0.6422, 0.0056, 0.0835], ["Ga", 0.2532, 0.6678, 0.6494], ["O", 0.143, 0.29, 0.3144], ["O", 0.6732, 0.1779, 0.4832], ["O", 0.7877, 0.0374, 0.0392], ["O", 0.7803, 0.9824, 0.7516], ["Ga", 0.4311, 0.8824, 0.6597], ["Ta", 0.4398, 0.4345, 0.5709], ["O", 0.6185, 0.7778, 0.3445], ["O", 0.1991, 0.9378, 0.4378], ["O", 0.341, 0.1539, 0.3812], ["O", 0.9916, 0.9802, 0.8687], ["Ta", 0.8838, 0.9958, 0.3632], ["O", 0.4215, 0.2099, 0.8429], ["Ga", 0.6937, 0.4351, 0.7618], ["O", 0.9565, 0.1283, 0.6882], ["O", 0.2064, 0.2465, 0.9874], ["Ga", 0.2674, 0.8468, 0.8677], ["Ga", 0.9697, 0.8063, 0.203], ["O", 0.8265, 0.8837, 0.2534], ["O", 0.597, 0.859, 0.1155], ["O", 0.1605, 0.7268, 0.5383], ["O", 0.1707, 0.1738, 0.5357], ["O", 0.0, 0.5016, 0.3655], ["O", 0.3585, 0.5569, 0.6166], ["Ga", 0.8567, 0.6742, 0.6261], ["Ta", 0.5335, 0.4888, 0.0399], ["O", 0.8896, 0.3148, 0.2561], ["O", 0.3499, 0.4114, 0.4037], ["O", 0.7358, 0.658, 0.5037], ["Ga", 0.8736, 0.5234, 0.9695], ["Ga", 0.0174, 0.1425, 0.5344], ["O", 0.4878, 0.5138, 0.1895], ["Ta", 0.9354, 0.9729, 0.7212], ["O", 0.7656, 0.9217, 0.4505], ["O", 0.0049, 0.114, 0.374], ["O", 0.3422, 0.0032, 0.6006], ["Ga", 0.1996, 0.3141, 0.6742], ["Ga", 0.2202, 0.0412, 0.6917], ["O", 0.145, 0.7686, 0.9254], ["O", 0.7428, 0.6035, 0.7357], ["Ga", 0.7705, 0.2713, 0.551], ["Ga", 0.3369, 0.0094, 0.4419], ["Ga", 0.3252, 0.3082, 0.9097], ["Ta", 0.7802, 0.7726, 0.3867], ["O", 0.3409, 0.3054, 0.5878], ["Ga", 0.1298, 0.487, 0.8497], ["O", 0.6364, 0.8085, 0.8417], ["O", 0.016, 0.8783, 0.3404], ["Ta", 0.4416, 0.7813, 0.0774], ["Ga", 0.6627, 0.1555, 0.3304], ["Ga", 0.1701, 0.6508, 0.0452], ["O", 0.9315, 0.7828, 0.7303], ["Ga", 0.6445, 0.9617, 0.8206], ["O", 0.0107, 0.131, 0.131], ["O", 0.9864, 0.9006, 0.0819], ["O", 0.511, 0.9855, 0.7447], ["O", 0.3983, 0.8657, 0.9534], ["O", 0.2805, 0.9992, 0.8344], ["O", 0.3164, 0.6857, 0.0848], ["O", 0.5069, 0.7703, 0.5916], ["O", 0.5424, 0.6554, 0.0051], ["O", 0.2578, 0.4004, 0.7927], ["O", 0.6476, 0.2928, 0.2618], ["O", 0.9552, 0.9854, 0.53], ["O", 0.9173, 0.7631, 0.5015], ["O", 0.1473, 0.6132, 0.7481], ["O", 0.4207, 0.3972, 0.9947], ["O", 0.731, 0.5161, 0.2965], ["Ga", 0.6921, 0.5197, 0.4475], ["O", 0.5401, 0.4909, 0.4472], ["O", 0.7832, 0.6541, 0.9752], ["Ta", 0.7586, 0.3906, 0.2077], ["Ta", 0.6671, 0.6605, 0.8741], ["O", 0.7689, 0.298, 0.7074], ["O", 0.0418, 0.3547, 0.7942], ["O", 0.875, 0.6892, 0.2762], ["O", 0.1725, 0.1782, 0.7498], ["O", 0.5896, 0.0532, 0.2301], ["O", 0.9903, 0.5805, 0.8886], ["O", 0.95, 0.547, 0.6141], ["O", 0.4639, 0.9247, 0.4116], ["O", 0.8114, 0.4117, 0.8787], ["O", 0.8921, 0.4852, 0.1191], ["O", 0.5768, 0.0389, 0.9436], ["Ga", 0.0124, 0.2202, 0.2581], ["Ga", 0.8927, 0.2932, 0.8084], ["O", 0.6734, 0.4151, 0.068], ["O", 0.5671, 0.4161, 0.6607], ["O", 0.3999, 0.8662, 0.2033], ["O", 0.3191, 0.7875, 0.7308], ["Ga", 0.4312, 0.062, 0.8615], ["O", 0.177, 0.5082, 0.9946], ["Ga", 0.5377, 0.9079, 0.2692], ["Ga", 0.9657, 0.5683, 0.2293], ["Ta", 0.2516, 0.275, 0.4265], ["Ga", 0.1002, 0.2254, 0.8846], ["O", 0.9491, 0.1905, 0.9177], ["O", 0.7945, 0.4221, 0.5049], ["O", 0.932, 0.2755, 0.523], ["O", 0.1057, 0.9313, 0.661], ["Ga", 0.4297, 0.5301, 0.3295], ["O", 0.3897, 0.669, 0.3724], ["O", 0.8045, 0.106, 0.2875], ["Ta", 0.9422, 0.0404, 0.0218], ["Ga", 0.0397, 0.7095, 0.8173], ["O", 0.0612, 0.6758, 0.1605]]}, "structure_after_r2scan": {"lattice_angstrom": [[11.24, -0.072, 0.227], [-0.072, 11.928, -0.175], [0.227, -0.175, 11.669]], "sites_fractional": [["Ga", 0.4552, 0.7627, 0.4034], ["O", 0.6051, 0.5098, 0.8758], ["Ta", 0.0851, 0.8559, 0.498], ["O", 0.1372, 0.3707, 0.5291], ["Ta", 0.9787, 0.4268, 0.4916], ["Ga", 0.6275, 0.0351, 0.0899], ["Ga", 0.2987, 0.6758, 0.6306], ["O", 0.1513, 0.2659, 0.3084], ["O", 0.5747, 0.2768, 0.4917], ["O", 0.782, 0.0787, 0.0599], ["O", 0.785, 0.9759, 0.7757], ["Ga", 0.4329, 0.8845, 0.6515], ["Ta", 0.4612, 0.4144, 0.5604], ["O", 0.6238, 0.7596, 0.3582], ["O", 0.1986, 0.934, 0.4083], ["O", 0.3825, 0.1517, 0.3821], ["O", 0.008, 0.9849, 0.8705], ["Ta", 0.8355, 0.0107, 0.406], ["O", 0.4429, 0.226, 0.8324], ["Ga", 0.702, 0.4281, 0.7615], ["O", 0.9533, 0.1309, 0.6959], ["O", 0.2132, 0.2526, 0.9828], ["Ga", 0.2794, 0.8585, 0.8828], ["Ga", 0.9643, 0.8102, 0.1999], ["O", 0.759, 0.9292, 0.2903], ["O", 0.6047, 0.8832, 0.1124], ["O", 0.1815, 0.7452, 0.541], ["O", 0.175, 0.1477, 0.5154], ["O", 0.9934, 0.499, 0.3529], ["O", 0.3643, 0.5341, 0.5987], ["Ga", 0.8757, 0.6635, 0.6309], ["Ta", 0.5405, 0.4878, 0.0428], ["O", 0.8897, 0.2822, 0.2255], ["O", 0.3618, 0.3891, 0.387], ["O", 0.7523, 0.6461, 0.5043], ["Ga", 0.8898, 0.5147, 0.9558], ["Ga", 0.014, 0.1418, 0.5325], ["O", 0.5048, 0.5178, 0.196], ["Ta", 0.9417, 0.9713, 0.727], ["O", 0.7601, 0.8971, 0.5041], ["O", 0.9713, 0.105, 0.3643], ["O", 0.3467, 0.0024, 0.5941], ["Ga", 0.1984, 0.3207, 0.6735], ["Ga", 0.2266, 0.0444, 0.6936], ["O", 0.1473, 0.7748, 0.9322], ["O", 0.7569, 0.6039, 0.7359], ["Ga", 0.7381, 0.2686, 0.5364], ["Ga", 0.3428, 0.0063, 0.4352], ["Ga", 0.3345, 0.318, 0.9018], ["Ta", 0.7879, 0.7699, 0.4057], ["O", 0.3403, 0.2953, 0.5814], ["Ga", 0.1452, 0.5004, 0.834], ["O", 0.6293, 0.8015, 0.8496], ["O", 0.9646, 0.8719, 0.3505], ["Ta", 0.4536, 0.7786, 0.0886], ["Ga", 0.5629, 0.1855, 0.3573], ["Ga", 0.17, 0.6557, 0.0448], ["O", 0.9434, 0.7862, 0.7322], ["Ga", 0.6376, 0.9507, 0.8338], ["O", 0.0417, 0.1152, 0.1172], ["O", 0.9453, 0.9039, 0.0854], ["O", 0.5212, 0.9845, 0.7369], ["O", 0.3918, 0.88, 0.9904], ["O", 0.2874, 0.0079, 0.8379], ["O", 0.3191, 0.688, 0.0909], ["O", 0.4405, 0.757, 0.5627], ["O", 0.5532, 0.6566, 0.0163], ["O", 0.2728, 0.4066, 0.7867], ["O", 0.6388, 0.2903, 0.2638], ["O", 0.9527, 0.9883, 0.539], ["O", 0.9391, 0.7491, 0.5078], ["O", 0.1775, 0.6239, 0.7359], ["O", 0.4127, 0.4087, 0.0031], ["O", 0.7595, 0.5012, 0.2818], ["Ga", 0.7023, 0.5168, 0.4308], ["O", 0.5443, 0.5037, 0.4389], ["O", 0.7996, 0.6486, 0.9753], ["Ta", 0.7609, 0.3685, 0.1922], ["Ta", 0.6799, 0.6593, 0.8771], ["O", 0.7587, 0.287, 0.6954], ["O", 0.0513, 0.3504, 0.7797], ["O", 0.852, 0.7037, 0.2591], ["O", 0.1825, 0.1818, 0.7441], ["O", 0.5727, 0.0691, 0.2414], ["O", 0.9955, 0.58, 0.8573], ["O", 0.9625, 0.5326, 0.6065], ["O", 0.4835, 0.9291, 0.4176], ["O", 0.8242, 0.4032, 0.8629], ["O", 0.8998, 0.475, 0.1048], ["O", 0.5694, 0.0488, 0.9444], ["Ga", 0.0205, 0.1996, 0.2483], ["Ga", 0.8957, 0.2726, 0.7846], ["O", 0.6724, 0.3925, 0.0567], ["O", 0.5779, 0.4312, 0.6643], ["O", 0.4354, 0.8205, 0.2431], ["O", 0.3363, 0.795, 0.748], ["Ga", 0.4377, 0.0805, 0.8499], ["O", 0.1692, 0.5167, 0.9865], ["Ga", 0.5835, 0.9101, 0.2792], ["Ga", 0.941, 0.5712, 0.2245], ["Ta", 0.2594, 0.2648, 0.4247], ["Ga", 0.1022, 0.2315, 0.8834], ["O", 0.9457, 0.1937, 0.9185], ["O", 0.7944, 0.4121, 0.4909], ["O", 0.928, 0.2693, 0.52], ["O", 0.1122, 0.9345, 0.6552], ["Ga", 0.4228, 0.5239, 0.3318], ["O", 0.3517, 0.6494, 0.3722], ["O", 0.733, 0.1306, 0.445], ["Ta", 0.9385, 0.0462, 0.0198], ["Ga", 0.0612, 0.714, 0.8088], ["O", 0.0538, 0.681, 0.1612]]}, "notes_on_the_results": {"known_limit": "Against 12 measured cases on GaN and SiC, ten of this method's conduction edges were within about 0.8 eV, as often high as low. MgO's was about 3 eV too low, and that of an oxide of Al and Ti 1.5 eV too high. So a change in the barrier for electrons between insulators was no better than predicting none. "}, "run_times": ["r²SCAN and HSE06 on the channel's crystal in our DFT code (4 atoms): 11 s on 16 vCPUs (Intel Xeon).", "melt, quench and vibrations of the glass with PET-MAD, 6 runs (112 atoms): 1,640 to 2,777 s each on 4 vCPUs (AMD EPYC).", "r²SCAN relaxation of the glass in our DFT code, 6 runs (112 atoms): 153 to 510 s each on 16 vCPUs (AMD EPYC, Intel Xeon).", "levels of the glass in our DFT code, once with HSE06 and twice with dielectric-dependent PBE0, 6 runs (112 atoms): 334 to 880 s each on 16 vCPUs (AMD EPYC, Intel Xeon).", "melt and quench of the insulator on the channel with PET-MAD, 10 runs (289 atoms): 1,078 to 2,201 s each on 16 vCPUs (AMD EPYC).", "r²SCAN relaxation of the stack in our DFT code, 10 runs (379 atoms): 323 to 962 s each on 16 vCPUs (AMD EPYC, Intel Xeon)."]}